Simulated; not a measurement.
{"compound": "Zn(C19H27N2)(Me)", "formula": "C20H30N2Zn", "g_per_mol": 363.9, "ligands_with_charges_guessed_from_their_bond_lengths": {"C19H27N2": "c1ccc([N-]C2CCCCC2)c(=NC2CCCCC2)cc1, bound by 2 N", "Me": "[CH3-], bound by 1 C"}, "crystal": "The start is a measured structure (at 200 K, S.Blechert et al., 2006, doi:10.1039/b607597e; COD 7101348). As it's used here, it's in P-1 and is made of molecules, with 4 C20H30N2Zn in a primitive cell.", "method": "Plane-wave PAW DFT in VASP 6.6.1, at 520 eV, without spin–orbit coupling. rev-vdW-DF2 relaxed the crystal, with its cell and in its starting symmetry unless a mode at Γ proved clearly unstable, and the free molecule. r²SCAN-D4, r²SCAN+rVV10 and, in all but the dearest crystals, PBE0-D4 are single points on those structures. The compound is taken to stay this crystal and to evaporate whole: melting, other crystal forms, the loss of a ligand and decomposition weren't calculated, so a value doesn't show that it can be sublimed. Each molecule is in a cube that keeps it over 9 Å from its images, with a dipole correction. The crystal's k-mesh is 2×2×1 for its energies, in a primitive cell of 9.5×10.9×20.1 Å, and repeats over at least 10.5 Å for its relaxation. PBE0's exact exchange is cut off at 7 Å in both phases. No larger or smaller molecule was tried in the vapour. Its vibrations weren't calculated, so it has no vapour pressure, and the crystal's stability is untested.", "known_errors": ["In a check against measurements, rev-vdW-DF2 met our marks for enthalpies and temperatures, but missed our mark for changes between like compounds. They're mostly halides, carbonyls, cyclopentadienyls and β-diketonates, with no amide or alkoxide. Some vibrations, single points and gases' shapes were redone after its first scores.", "On 69 measured crystals the enthalpy's mean error was 13% in rev-vdW-DF2, 13% in r²SCAN-D4, 19% in r²SCAN+rVV10 and 11% in PBE0-D4, with biases of +8%, +3%, +17% and +3%. Part of that is the measurements', as two of one compound differ by 13% on average, in the 39 that have several. In rev-vdW-DF2 the change between 92 like pairs was off by 14 kJ/mol (81% of its mean size), with the right sign in 40 of the 53 changes of 10 kJ/mol or more.", "On 29, the kelvins at which a measured pressure is reached were off by 8%, 12%, 8% and 12%, in that order of methods, and the pressures by a mean 1.0, 1.6, 1.0 and 1.7 powers of ten. For the 16 metal-organics, hypothetical packings included, log10 of the calculated pressure over the measured one averaged +1.2, +1.9, +0.1 and +2.4, and 9 M(acac)3's entropies of sublimation were 12 to 20% too high, which r²SCAN+rVV10's high enthalpies offset.", "Hypothetical packings were off by 24% in 25 enthalpies and 15% in 6 temperatures, in rev-vdW-DF2. The worst temperature, ZrBr4's, was off by -44%.", "A second DFT program, our DFT code, repeated 44 early crystals' static energies on the same structures. It differed by a mean 1.5% in r²SCAN+rVV10, but was always lower in rev-vdW-DF2: by 4 to 7% for compounds with carbon, and by up to 18% for halides.", "In small crystals, 680 eV (six tested) or finer grids (five) moved the static energies by 0.6% at most. Another 3 Å on the least vacuum and the mesh's least repeat (eleven) moved them by up to 0.3%, or 2% in SbI3. A larger cell for the vibrations moved six crystals' entropies by up to 1.6%, and their lowest optical modes by up to 7%, but in 39 whose first cell had forces of over 0.04 eV/Å it moved the entropy by up to 6%, and in 17 of those a low mode by 10 to 58%. ", "For a random 30 early molecules of over 35 atoms, a longer search of the gas's shapes, from another seed, gained at most 0.6 kJ/mol (0.3% of the static energy). "], "spin": {"net_unpaired_electrons": "0", "about": "No other spin of the crystal's own molecule was calculated."}, "sublimation": [{"change": "Zn(C19H27N2)(Me), crystal → Zn(C19H27N2)(Me), gas", "static_energy_kJ_per_mol": {"rev-vdW-DF2": 143.6, "r²SCAN-D4": 131.0, "r²SCAN+rVV10": 148.4, "PBE0-D4": 124.0, "range": "24.4 kJ/mol, 18% of their mean size"}, "enthalpy_at_298_K_kJ_per_mol_guessed_as_2RT_less": {"rev-vdW-DF2": 138.7, "r²SCAN-D4": 126.0, "r²SCAN+rVV10": 143.5, "PBE0-D4": 119.0, "range": "24.5 kJ/mol, 19% of their mean size"}}], "parts_of_the_first_static_energy_kJ_per_mol": {"parting_the_rigid_molecules_in_rev-vdW-DF2": 147.5, "their_relaxing_in_the_gas_in_rev-vdW-DF2": -3.9, "the_D4_term_of_r²SCAN-D4": 90.1, "the_D4_term_of_PBE0-D4": 145.4}, "in_rev-vdW-DF2": {"mean_bonds_Å": {"measured": {"Zn–N": 1.968, "Zn–C": 1.939}, "relaxed_crystal": {"Zn–N": 1.982, "Zn–C": 1.945}, "gas": {"Zn–N": 1.983, "Zn–C": 1.945}}, "crystal": {"density_g_per_cm3": 1.326, "short_contacts_between_molecules_Å": {"C···H": 2.69, "H···H": 2.2, "C···C": 3.36, "Zn···C": 3.53}, "space_group": "P-1", "hall_symbol": "-P 1", "cell_Å_and_degrees": [9.462, 10.906, 20.054, 76.38, 86.275, 65.104], "fractional_sites": "Zn 0.0316 0.5258 0.2235; Zn 0.5137 0.6350 0.2012; N 0.0179 0.7145 0.1820; N 0.0614 0.5747 0.3092; N 0.5852 0.6140 0.2957; N 0.5876 0.4315 0.2326; C 0.0137 0.0091 0.3123; C 0.0105 0.0185 0.2419; C 0.0238 0.8939 0.3634; C 0.0121 0.9229 0.2062; C 0.0386 0.7643 0.3578; C 0.0238 0.7849 0.2274; C 0.0444 0.7057 0.3008; C 0.0146 0.3679 0.2011; C 0.8149 0.8323 0.9777; C 0.2472 0.2149 0.4799; C 0.7569 0.9396 0.0220; C 0.9909 0.7455 0.9889; C 0.2788 0.3420 0.4785; C 0.0856 0.2579 0.4480; C 0.8027 0.8698 0.0978; C 0.0345 0.6745 0.0649; C 0.2553 0.4341 0.4059; C 0.0620 0.3528 0.3760; C 0.9796 0.7817 0.1092; C 0.0890 0.4814 0.3773; C 0.7053 0.2109 0.4596; C 0.6804 0.3454 0.4616; C 0.6908 0.1688 0.4010; C 0.6405 0.4641 0.4089; C 0.6536 0.2433 0.3331; C 0.6159 0.4894 0.3368; C 0.6198 0.3832 0.3001; C 0.4073 0.7837 0.1224; C 0.4482 0.0336 0.3127; C 0.4661 0.3102 0.0626; C 0.4026 0.9373 0.3696; C 0.6120 0.9550 0.2888; C 0.4158 0.2607 0.1342; C 0.6270 0.3103 0.0661; C 0.4162 0.8088 0.3465; C 0.6218 0.8292 0.2643; C 0.4241 0.3452 0.1839; C 0.6314 0.3979 0.1147; C 0.5793 0.7306 0.3212; C 0.5861 0.3452 0.1871; H 0.0056 0.1007 0.3287; H 0.0032 0.1173 0.2092; H 0.0216 0.9055 0.4164; H 0.0041 0.9622 0.1505; H 0.0454 0.6940 0.4075; H 0.1144 0.2707 0.2247; H 0.0112 0.3749 0.1455; H 0.9071 0.3609 0.2224; H 0.7551 0.7623 0.9920; H 0.7846 0.8841 0.9230; H 0.3377 0.1466 0.4509; H 0.2572 0.1536 0.5332; H 0.6292 0.9989 0.0155; H 0.8070 0.0165 0.0042; H 0.0520 0.8138 0.9710; H 0.0320 0.6667 0.9578; H 0.3984 0.3093 0.4983; H 0.1982 0.4033 0.5131; H 0.9949 0.3139 0.4812; H 0.0661 0.1657 0.4461; H 0.7633 0.9476 0.1295; H 0.7441 0.7998 0.1167; H 0.9790 0.6015 0.0818; H 0.1617 0.6123 0.0730; H 0.2808 0.5243 0.4051; H 0.3382 0.3753 0.3713; H 0.1452 0.2952 0.3410; H 0.9435 0.3848 0.3550; H 0.0407 0.8502 0.0910; H 0.0046 0.5352 0.4136; H 0.7357 0.1327 0.5081; H 0.6926 0.3616 0.5125; H 0.7115 0.0595 0.4090; H 0.6259 0.5557 0.4266; H 0.6510 0.1807 0.2986; H 0.3392 0.7545 0.0915; H 0.4912 0.8110 0.0883; H 0.3267 0.8779 0.1389; H 0.3634 0.0746 0.2686; H 0.4413 0.1238 0.3309; H 0.4673 0.2439 0.0285; H 0.3798 0.4167 0.0394; H 0.2822 0.9936 0.3846; H 0.4791 0.9053 0.4158; H 0.6987 0.9197 0.3316; H 0.6454 0.0230 0.2472; H 0.4932 0.1496 0.1541; H 0.2967 0.2674 0.1318; H 0.6608 0.3486 0.0143; H 0.7147 0.2019 0.0843; H 0.3869 0.7379 0.3882; H 0.3311 0.8405 0.3036; H 0.5399 0.8652 0.2196; H 0.7395 0.7720 0.2471; H 0.3388 0.4549 0.1667; H 0.3918 0.3065 0.2359; H 0.7481 0.3967 0.1174; H 0.5485 0.5074 0.0950; H 0.6671 0.6935 0.3639; H 0.6738 0.2367 0.2054"}, "gas": {"Zn(C19H27N2)(Me)": {"search": "The learned potential OrbMol-v2 relaxed 24 shaken starts, with any groups turned, and no other isomer tried. DFT relaxed the shape that it has in the crystal's start, and the potential's lowest. They ended within 0.3 kJ/mol.", "ligand_atoms_at_bonding_distance": "Zn has 1 C and 2 N", "dipole_D": 1.07, "structure_Å": "Zn -0.069 0.642 -1.134; N 0.947 0.708 0.572; N -0.933 -0.899 -0.240; C 0.245 -2.279 3.951; C 0.869 -1.035 3.892; C -0.449 -2.885 2.906; C 1.011 -0.156 2.824; C -0.740 -2.411 1.631; C 0.564 -0.199 1.476; C -0.419 -1.202 0.958; C -0.097 1.637 -2.805; C 3.146 4.420 0.517; C -3.333 -2.833 -3.259; C 2.305 4.088 1.753; C 3.802 3.161 -0.058; C -2.361 -3.688 -2.440; C -3.969 -1.741 -2.393; C 1.271 3.000 1.445; C 2.757 2.084 -0.368; C -1.302 -2.820 -1.754; C -2.901 -0.877 -1.716; C 1.938 1.733 0.881; C -1.946 -1.735 -0.875; H 0.304 -2.825 4.895; H 1.342 -0.698 4.820; H -0.851 -3.881 3.119; H 1.576 0.742 3.077; H -1.326 -3.111 1.035; H -0.911 1.325 -3.476; H 0.854 1.503 -3.346; H -0.215 2.716 -2.614; H 2.494 4.872 -0.254; H 3.912 5.174 0.765; H -2.783 -2.358 -4.093; H -4.113 -3.466 -3.713; H 1.800 4.992 2.132; H 2.972 3.737 2.563; H 4.532 2.764 0.673; H 4.372 3.404 -0.969; H -1.875 -4.442 -3.082; H -2.927 -4.248 -1.672; H -4.604 -2.213 -1.619; H -4.635 -1.107 -3.000; H 0.683 2.748 2.344; H 0.552 3.369 0.689; H 2.074 2.450 -1.155; H 3.237 1.170 -0.758; H -0.617 -3.438 -1.149; H -0.680 -2.314 -2.517; H -2.317 -0.342 -2.486; H -3.364 -0.110 -1.072; H 2.658 1.351 1.633; H -2.567 -2.231 -0.102"}}}, "run_times": ["r²SCAN single point on a molecule, to choose its spin, in VASP (53 atoms): 83 s on 16 vCPUs (AMD EPYC).", "rev-vdW-DF2 relaxation of a crystal and its cell in VASP (212 atoms): 1,582 s on 32 vCPUs (Intel Xeon).", "single points on a crystal, up to r²SCAN+rVV10, in VASP (212 atoms): 995 s on 32 vCPUs (AMD EPYC).", "single points on a crystal, up to PBE0, in VASP (212 atoms): 22,408 s on 32 vCPUs (AMD EPYC).", "rev-vdW-DF2 single point on a molecule in its crystal's shape, in VASP, 2 runs (53 atoms): 170 to 205 s each on 16 vCPUs (AMD EPYC).", "a search of a molecule's shapes, with the learned potential OrbMol-v2 (53 atoms): 81 s on 8 vCPUs (Intel Xeon).", "rev-vdW-DF2 relaxation of a molecule in VASP, 2 runs (53 atoms): 709 to 1,863 s each on 16 vCPUs (AMD EPYC).", "single points on a molecule, up to r²SCAN+rVV10, in VASP (53 atoms): 763 s on 16 vCPUs (AMD EPYC).", "single points on a molecule, up to PBE0, in VASP (53 atoms): 453 s on 16 vCPUs (AMD EPYC)."]}